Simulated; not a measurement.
{"formula": "Na3Cu(NO3)(P2O7)·3H2O", "space_group": "P2_1/m", "property": "effective masses", "method": {"name": "r²SCAN without spin–orbit coupling or phonons, as the bare bands' conductivity masses, averaged over each edge's carriers at 300 K", "program": "The DFT code and BoltzTraP2 26.3.1"}, "notes": ["A carrier's mass is the harmonic mean over directions.", "The distance to the next band is the least at one k-point, among the states within 0.1 eV of the edge.", "The moments are held in their order, which a real crystal may have lost at 300 K. Another order, even of nearly the same energy, can halve or double a heavy mass.", "Values are capped at 50 mₑ. A heavier mass is only rough, and the interpolation's noise can make it far too light.", "Coordinates of k are in the reciprocal axes of the conventional cell.", "The remaining notes are on the crystal's structure and ground state.", "r²SCAN can choose the wrong magnetic order, or give one to a crystal that really has none."], "caution": "Some of these results are doubtful; see the notes after them.", "structure": {"cell": {"a": 7.224, "b": 8.22, "c": 9.879, "beta": 107.21}, "sites": [["Na", "2e", 0.3369, 0.25, 0.569], ["Na", "4f", 0.4696, 0.0359, 0.18], ["Cu", "2a", 0, 0, 0], ["P", "2e", 0.2314, 0.25, 0.8716], ["P", "2e", 0.8264, 0.25, 0.7531], ["N", "2e", 0.1204, 0.25, 0.2768], ["H", "2e", 0.5896, 0.25, 0.0017], ["H", "2e", 0.7677, 0.25, 0.1337], ["H", "4f", 0.1698, 0.5744, 0.6129], ["H", "4f", 0.3006, 0.6077, 0.519], ["O", "2e", 0.0172, 0.25, 0.15], ["O", "2e", 0.0417, 0.25, 0.7324], ["O", "2e", 0.041, 0.25, 0.3742], ["O", "2e", 0.3012, 0.25, 0.3071], ["O", "2e", 0.4055, 0.25, 0.8168], ["O", "2e", 0.6262, 0.25, 0.1048], ["O", "2e", 0.6816, 0.25, 0.6072], ["O", "4f", 0.1855, 0.5952, 0.1649], ["O", "4f", 0.2223, 0.0941, 0.9537], ["O", "4f", 0.2864, 0.5353, 0.5946]], "relaxed_in": "r²SCAN", "starting_structure": "a measured one from the Crystallography Open Database"}, "values": {"electron_mass_mₑ": "over 50", "electron_masses_by_direction_mₑ": {"along b": "over 50", "along c": "over 50", "normal to the bc plane": "over 50"}, "electron_density_of_states_mass_mₑ": 21, "effective_density_of_conduction_states_at_300_K_per_cm3": 2.5e+21, "conduction_bottom_at": "zone-boundary point k = (0.5, 0.5, 0)", "distance_to_the_next_conduction_band_of_its_spin_eV": 1.24, "hole_mass_mₑ": 24, "hole_masses_by_direction_mₑ": {"along b": 17, "at 7° from c": 20, "at 7° from the normal to the bc plane": "over 50"}, "hole_density_of_states_mass_mₑ": 11, "effective_density_of_valence_states_at_300_K_per_cm3": 9.5e+20, "valence_top_at": "zone-boundary point k = (0.5, 0.5, −0.5)", "distance_to_the_next_valence_band_of_its_spin_eV": 0.02}, "ground_state": {"method": "r²SCAN", "program": "dft", "energy_above_hull_meV_per_atom": 0, "magnetic_order": "antiferromagnetic"}, "notes_on_the_results": {"notes": ["The conduction band comes within 0.02 eV of its bottom at the zone-boundary point k = (0.5, 0.5, −0.5) too.", "Electrons, whose edge lies at the zone-boundary point k = (0.5, 0.5, 0): 130 mₑ along b, 180 along c and 6200 normal to the bc plane, with a harmonic mean of 220. Their band comes within 0.02 eV of that edge at the zone-boundary point k = (0.5, 0.5, −0.5), where the gap counts as direct. Their density-of-states mass, with all bands and valleys, is 21.3 mₑ. At the edge's own wavevector, the next band of its spin lies 1.36 eV higher. Among the states within 0.1 eV of the edge, that vertical distance falls to about 1.24 eV.", "Holes, whose edge lies at the zone-boundary point k = (0.5, 0.5, −0.5): 17.2 mₑ along b, 20.1 at 7° from c and 63 at 7° from the normal to the bc plane, with a harmonic mean of 24.2. Their density-of-states mass, with all bands and valleys, is 11.3 mₑ. At the edge's own wavevector, the next band of its spin lies 0.10 eV lower. Among the states within 0.1 eV of the edge, that vertical distance falls to about 0.02 eV.", "The gap of these bands, 2.10 eV, is well under HSE06's, 4.51, but HSE06 can overstate the gaps of such compounds, so either may be the nearer.", "The remaining notes are on the crystal's structure and ground state.", "Without a U, the gap in r²SCAN of a compound with moments on an open d shell can be several times too narrow."], "on_the_method": {"known_error": "We have no test on magnets or on bands as narrow as its electrons' and holes', whose masses depend strongly on the functional, and whose real carriers often hop as small polarons."}}, "run_times": {"this_property": ["r²SCAN single point with band energies, 5 runs (52 atoms, 72 k-points, spin-polarised): from 55 s (bands at 50 k-points) to 2.5 min (bands at 320 k-points) on 16 vCPUs (AMD EPYC), summing to 8.9 min.", "BoltzTraP2, band interpolation and Boltzmann transport (52 atoms, 10 bands, 282 irreducible k-points): 4 s on 4 vCPUs (AMD EPYC).", "Together these used 2.4 vCPU-hours."]}}